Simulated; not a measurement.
{"material": "amorphous In₀.₉Hf₀.₁O₁.₅₅ on 4H-SiC", "family": "amorphous insulators on GaN and silicon carbide", "design": {"channel": "4H-SiC", "host": "In", "guest": "Hf", "share": 0.1, "nitrogen": 0}, "what": "one periodic stack of amorphous In₀.₉Hf₀.₁O₁.₅₅ and 4H-SiC(0001), with two interfaces", "formula": "Hf4In38C120H24O77Si120", "method": "Quenched from the melt with the learned potential PET-MAD, and partly relaxed in r²SCAN with the channel's inner planes held. The barriers use this stack's line-up, HSE06 edges for the channel, and dielectric-dependent PBE0 edges for the vibrating glass. The channel is two mirrored halves, whose backs are capped with hydrogen and face each other across a gap.", "check_against_measurements": {"summary": "Barriers for holes were compared with 18 photoemission values from three groups, mostly of simple oxides on GaN. A change of insulator within one group's values was 0.63 eV off, against 1.03 eV for predicting no change, but among the metal oxides alone it was hardly better than predicting no change. Barriers for electrons failed the same check (1.6 eV off, no better than no change), and oxynitrides, the interface's own dipole and the other properties are unchecked.", "properties": {"barrier for holes": {"bar": "missed, with an error in a change of 0.63 eV, where 0.5 was allowed and predicting no change gives 1.03", "least_change_taken_as_resolved": "0.65 eV"}}, "failed": {"barrier for electrons": "an error in a change of 1.63 eV, against a bar of 0.50 and 1.60 for predicting no change"}}, "known_limit": "Against 12 measured cases on GaN and SiC, ten of this method's conduction edges were within about 0.8 eV, as often high as low. MgO's was about 3 eV too low, and that of an oxide of Al and Ti 1.5 eV too high. So a change in the barrier for electrons between insulators was no better than predicting none.", "caveats": ["By our own rule, a cell is partly crystallised if its cations' strongest Bragg peak is over half a perfect crystal's. Glassy ones have 0.15 to 0.4 of it, and some lie between.", "The hybrid's gaps of these glasses can miss those of real films by about 2 eV either way. Silica's is 9.9 eV against a measured 8.9 (Afanas'ev and Stesmans, 2000), and MgO's barriers on GaN are 2.3 eV for holes and 0.1 for electrons, against a measured 1.2 and 2.8 (Supardan and colleagues, 2019)."], "quench_ps": 13.8, "partly_crystallised": false, "strongest_bragg_peak_of_the_cations": 0.281, "barriers_ev": {"electrons": -2.56, "holes": 2.442}, "r2scan_gap_at_one_k_point_ev": 0.544, "largest_force_left_ev_angstrom": 0.131, "structure_from_learned_potential": {"lattice_angstrom": [[9.228, 5.328, 0.0], [-9.228, 5.328, 0.0], [0.0, 0.0, 46.878]], "sites_fractional": [["Si", 0.9974, 0.5004, 0.5852], ["Si", 0.167, 0.8377, 0.5859], ["Si", 0.0009, 0.0024, 0.585], ["Si", 0.1652, 0.3376, 0.5858], ["Si", 0.3325, 0.6721, 0.5843], ["Si", 0.3319, 0.1714, 0.5849], ["Si", 0.4973, 0.5065, 0.5845], ["Si", 0.6654, 0.8333, 0.5841], ["Si", 0.4981, 0.0038, 0.585], ["Si", 0.6618, 0.3372, 0.5859], ["Si", 0.8351, 0.669, 0.5854], ["Si", 0.8308, 0.1695, 0.5847], ["C", 0.1633, 0.6695, 0.5718], ["C", 0.3314, 0.0035, 0.5717], ["C", 0.1653, 0.17, 0.5716], ["C", 0.3302, 0.5034, 0.5711], ["C", 0.5008, 0.8376, 0.5709], ["C", 0.4978, 0.3376, 0.5716], ["C", 0.6683, 0.6688, 0.5712], ["C", 0.8334, 0.0028, 0.5718], ["C", 0.6655, 0.1715, 0.5717], ["C", 0.831, 0.501, 0.5718], ["C", 0.0004, 0.8361, 0.5716], ["C", 0.9981, 0.3349, 0.5714], ["Si", 0.1657, 0.6672, 0.5314], ["Si", 0.3326, 0.0003, 0.5313], ["Si", 0.1664, 0.1673, 0.5313], ["Si", 0.3325, 0.5003, 0.5311], ["Si", 0.5002, 0.8341, 0.531], ["Si", 0.4997, 0.3339, 0.5313], ["Si", 0.6671, 0.6669, 0.5311], ["Si", 0.8335, 0.0006, 0.5312], ["Si", 0.6666, 0.1678, 0.5313], ["Si", 0.8327, 0.4999, 0.5314], ["Si", 0.0002, 0.8338, 0.5313], ["Si", 0.9997, 0.3337, 0.5312], ["C", 0.1667, 0.5, 0.5176], ["C", 0.3333, 0.8333, 0.5176], ["C", 0.1667, 1.0, 0.5176], ["C", 0.3333, 0.3333, 0.5176], ["C", 0.5, 0.6667, 0.5176], ["C", 0.5, 0.1667, 0.5176], ["C", 0.6667, 0.5, 0.5176], ["C", 0.8333, 0.8333, 0.5176], ["C", 0.6667, 1.0, 0.5176], ["C", 0.8333, 0.3333, 0.5176], ["C", 0.0, 0.6667, 0.5176], ["C", 0.0, 0.1667, 0.5176], ["Si", 0.1667, 0.5, 0.4772], ["Si", 0.3333, 0.8333, 0.4772], ["Si", 0.1667, 1.0, 0.4772], ["Si", 0.3333, 0.3333, 0.4772], ["Si", 0.5, 0.6667, 0.4772], ["Si", 0.5, 0.1667, 0.4772], ["Si", 0.6667, 0.5, 0.4772], ["Si", 0.8333, 0.8333, 0.4772], ["Si", 0.6667, 1.0, 0.4772], ["Si", 0.8333, 0.3333, 0.4772], ["Si", 0.0, 0.6667, 0.4772], ["Si", 0.0, 0.1667, 0.4772], ["C", 0.1667, 0.6667, 0.4637], ["C", 0.3333, 0.0, 0.4637], ["C", 0.1667, 0.1667, 0.4637], ["C", 0.3333, 0.5, 0.4637], ["C", 0.5, 0.8333, 0.4637], ["C", 0.5, 0.3333, 0.4637], ["C", 0.6667, 0.6667, 0.4637], ["C", 0.8333, 0.0, 0.4637], ["C", 0.6667, 0.1667, 0.4637], ["C", 0.8333, 0.5, 0.4637], ["C", 0.0, 0.8333, 0.4637], ["C", 0.0, 0.3333, 0.4637], ["Si", 0.1667, 0.6667, 0.4234], ["Si", 0.3333, 0.0, 0.4234], ["Si", 0.1667, 0.1667, 0.4234], ["Si", 0.3333, 0.5, 0.4234], ["Si", 0.5, 0.8333, 0.4234], ["Si", 0.5, 0.3333, 0.4234], ["Si", 0.6667, 0.6667, 0.4234], ["Si", 0.8333, 0.0, 0.4234], ["Si", 0.6667, 0.1667, 0.4234], ["Si", 0.8333, 0.5, 0.4234], ["Si", 0.0, 0.8333, 0.4234], ["Si", 0.0, 0.3333, 0.4234], ["C", 1.0, 0.5, 0.4101], ["C", 0.1667, 0.8333, 0.4101], ["C", 0.0, 0.0, 0.4101], ["C", 0.1667, 0.3333, 0.4101], ["C", 0.3333, 0.6667, 0.4101], ["C", 0.3333, 0.1667, 0.4101], ["C", 0.5, 0.5, 0.4101], ["C", 0.6667, 0.8333, 0.4101], ["C", 0.5, 1.0, 0.4101], ["C", 0.6667, 0.3333, 0.4101], ["C", 0.8333, 0.6667, 0.4101], ["C", 0.8333, 0.1667, 0.4101], ["Si", 1.0, 0.5, 0.3697], ["Si", 0.1667, 0.8333, 0.3697], ["Si", 0.0, 0.0, 0.3697], ["Si", 0.1667, 0.3333, 0.3697], ["Si", 0.3333, 0.6667, 0.3697], ["Si", 0.3333, 0.1667, 0.3697], ["Si", 0.5, 0.5, 0.3697], ["Si", 0.6667, 0.8333, 0.3697], ["Si", 0.5, 1.0, 0.3697], ["Si", 0.6667, 0.3333, 0.3697], ["Si", 0.8333, 0.6667, 0.3697], ["Si", 0.8333, 0.1667, 0.3697], ["C", 0.1667, 0.6667, 0.3563], ["C", 0.3333, 0.0, 0.3563], ["C", 0.1667, 0.1667, 0.3563], ["C", 0.3333, 0.5, 0.3563], ["C", 0.5, 0.8333, 0.3563], ["C", 0.5, 0.3333, 0.3563], ["C", 0.6667, 0.6667, 0.3563], ["C", 0.8333, 0.0, 0.3563], ["C", 0.6667, 0.1667, 0.3563], ["C", 0.8333, 0.5, 0.3563], ["C", 0.0, 0.8333, 0.3563], ["C", 0.0, 0.3333, 0.3563], ["H", 0.1667, 0.6667, 0.3335], ["H", 0.3333, 0.0, 0.3335], ["H", 0.1667, 0.1667, 0.3335], ["H", 0.3333, 0.5, 0.3335], ["H", 0.5, 0.8333, 0.3335], ["H", 0.5, 0.3333, 0.3335], ["H", 0.6667, 0.6667, 0.3335], ["H", 0.8333, 0.0, 0.3335], ["H", 0.6667, 0.1667, 0.3335], ["H", 0.8333, 0.5, 0.3335], ["H", 0.0, 0.8333, 0.3335], ["H", 0.0, 0.3333, 0.3335], ["Si", 0.0023, 0.4976, 0.0015], ["Si", 0.1654, 0.8315, 0.9988], ["Si", 0.9965, 0.9948, 0.9998], ["Si", 0.1649, 0.3301, 0.9996], ["Si", 0.3332, 0.6663, 0.9996], ["Si", 0.3332, 0.1645, 1.0], ["Si", 0.5004, 0.5015, 0.9989], ["Si", 0.6662, 0.8337, 0.0006], ["Si", 0.4981, 0.9964, 0.0006], ["Si", 0.6666, 0.3291, 0.9978], ["Si", 0.8327, 0.6637, 0.9987], ["Si", 0.8338, 0.1666, 0.9993], ["C", 0.1676, 0.6666, 0.0136], ["C", 0.3324, 0.9983, 0.0133], ["C", 0.1655, 0.1634, 0.013], ["C", 0.3319, 0.4984, 0.0128], ["C", 0.4993, 0.8315, 0.0139], ["C", 0.5017, 0.3333, 0.0123], ["C", 0.6671, 0.6667, 0.0129], ["C", 0.8324, 0.0001, 0.0135], ["C", 0.6661, 0.1645, 0.0129], ["C", 0.8317, 0.4964, 0.0125], ["C", 0.9986, 0.8301, 0.0131], ["C", 0.9996, 0.3298, 0.014], ["Si", 0.167, 0.6669, 0.0536], ["Si", 0.3329, 0.9997, 0.0535], ["Si", 0.1664, 0.166, 0.0533], ["Si", 0.3329, 0.4997, 0.0532], ["Si", 0.4998, 0.8329, 0.0538], ["Si", 0.5008, 0.3336, 0.053], ["Si", 0.6669, 0.6666, 0.0533], ["Si", 0.8332, 0.0003, 0.0535], ["Si", 0.6667, 0.1667, 0.0533], ["Si", 0.8324, 0.4992, 0.0531], ["Si", 0.9998, 0.8326, 0.0532], ["Si", 1.0, 0.3324, 0.0538], ["C", 0.1667, 0.5, 0.067], ["C", 0.3333, 0.8333, 0.067], ["C", 0.1667, 1.0, 0.067], ["C", 0.3333, 0.3333, 0.067], ["C", 0.5, 0.6667, 0.067], ["C", 0.5, 0.1667, 0.067], ["C", 0.6667, 0.5, 0.067], ["C", 0.8333, 0.8333, 0.067], ["C", 0.6667, 1.0, 0.067], ["C", 0.8333, 0.3333, 0.067], ["C", 0.0, 0.6667, 0.067], ["C", 0.0, 0.1667, 0.067], ["Si", 0.1667, 0.5, 0.1074], ["Si", 0.3333, 0.8333, 0.1074], ["Si", 0.1667, 1.0, 0.1074], ["Si", 0.3333, 0.3333, 0.1074], ["Si", 0.5, 0.6667, 0.1074], ["Si", 0.5, 0.1667, 0.1074], ["Si", 0.6667, 0.5, 0.1074], ["Si", 0.8333, 0.8333, 0.1074], ["Si", 0.6667, 1.0, 0.1074], ["Si", 0.8333, 0.3333, 0.1074], ["Si", 0.0, 0.6667, 0.1074], ["Si", 0.0, 0.1667, 0.1074], ["C", 0.1667, 0.6667, 0.1209], ["C", 0.3333, 0.0, 0.1209], ["C", 0.1667, 0.1667, 0.1209], ["C", 0.3333, 0.5, 0.1209], ["C", 0.5, 0.8333, 0.1209], ["C", 0.5, 0.3333, 0.1209], ["C", 0.6667, 0.6667, 0.1209], ["C", 0.8333, 0.0, 0.1209], ["C", 0.6667, 0.1667, 0.1209], ["C", 0.8333, 0.5, 0.1209], ["C", 0.0, 0.8333, 0.1209], ["C", 0.0, 0.3333, 0.1209], ["Si", 0.1667, 0.6667, 0.1611], ["Si", 0.3333, 0.0, 0.1611], ["Si", 0.1667, 0.1667, 0.1611], ["Si", 0.3333, 0.5, 0.1611], ["Si", 0.5, 0.8333, 0.1611], ["Si", 0.5, 0.3333, 0.1611], ["Si", 0.6667, 0.6667, 0.1611], ["Si", 0.8333, 0.0, 0.1611], ["Si", 0.6667, 0.1667, 0.1611], ["Si", 0.8333, 0.5, 0.1611], ["Si", 0.0, 0.8333, 0.1611], ["Si", 0.0, 0.3333, 0.1611], ["C", 1.0, 0.5, 0.1744], ["C", 0.1667, 0.8333, 0.1744], ["C", 0.0, 0.0, 0.1744], ["C", 0.1667, 0.3333, 0.1744], ["C", 0.3333, 0.6667, 0.1744], ["C", 0.3333, 0.1667, 0.1744], ["C", 0.5, 0.5, 0.1744], ["C", 0.6667, 0.8333, 0.1744], ["C", 0.5, 1.0, 0.1744], ["C", 0.6667, 0.3333, 0.1744], ["C", 0.8333, 0.6667, 0.1744], ["C", 0.8333, 0.1667, 0.1744], ["Si", 1.0, 0.5, 0.2148], ["Si", 0.1667, 0.8333, 0.2148], ["Si", 0.0, 0.0, 0.2148], ["Si", 0.1667, 0.3333, 0.2148], ["Si", 0.3333, 0.6667, 0.2148], ["Si", 0.3333, 0.1667, 0.2148], ["Si", 0.5, 0.5, 0.2148], ["Si", 0.6667, 0.8333, 0.2148], ["Si", 0.5, 1.0, 0.2148], ["Si", 0.6667, 0.3333, 0.2148], ["Si", 0.8333, 0.6667, 0.2148], ["Si", 0.8333, 0.1667, 0.2148], ["C", 0.1667, 0.6667, 0.2283], ["C", 0.3333, 0.0, 0.2283], ["C", 0.1667, 0.1667, 0.2283], ["C", 0.3333, 0.5, 0.2283], ["C", 0.5, 0.8333, 0.2283], ["C", 0.5, 0.3333, 0.2283], ["C", 0.6667, 0.6667, 0.2283], ["C", 0.8333, 0.0, 0.2283], ["C", 0.6667, 0.1667, 0.2283], ["C", 0.8333, 0.5, 0.2283], ["C", 0.0, 0.8333, 0.2283], ["C", 0.0, 0.3333, 0.2283], ["H", 0.1667, 0.6667, 0.2511], ["H", 0.3333, 0.0, 0.2511], ["H", 0.1667, 0.1667, 0.2511], ["H", 0.3333, 0.5, 0.2511], ["H", 0.5, 0.8333, 0.2511], ["H", 0.5, 0.3333, 0.2511], ["H", 0.6667, 0.6667, 0.2511], ["H", 0.8333, 0.0, 0.2511], ["H", 0.6667, 0.1667, 0.2511], ["H", 0.8333, 0.5, 0.2511], ["H", 0.0, 0.8333, 0.2511], ["H", 0.0, 0.3333, 0.2511], ["O", 0.8047, 0.9694, 0.6647], ["In", 0.5351, 0.1553, 0.8178], ["In", 0.1356, 0.6648, 0.9386], ["O", 0.3335, 0.1812, 0.6201], ["O", 0.6349, 0.9903, 0.7288], ["O", 0.324, 0.4696, 0.8629], ["O", 0.4984, 0.3217, 0.8363], ["O", 0.2519, 0.4902, 0.7933], ["O", 0.9698, 0.5388, 0.9118], ["O", 0.6499, 0.5818, 0.6717], ["O", 0.1114, 0.8517, 0.7516], ["In", 0.1245, 0.8483, 0.8187], ["O", 0.3014, 0.027, 0.9053], ["In", 0.0989, 0.9841, 0.8887], ["O", 0.9033, 0.2285, 0.904], ["O", 0.3003, 0.6564, 0.7454], ["O", 0.4996, 0.5096, 0.9644], ["O", 0.4923, 0.5193, 0.6188], ["O", 0.1787, 0.6286, 0.677], ["In", 0.5074, 0.6636, 0.8726], ["In", 0.195, 0.0237, 0.6492], ["O", 0.8741, 0.4981, 0.6754], ["O", 0.1673, 0.832, 0.9645], ["O", 0.3927, 0.2063, 0.6779], ["Hf", 0.1249, 0.5394, 0.7694], ["In", 0.4138, 0.224, 0.876], ["O", 0.2018, 0.1302, 0.7372], ["In", 0.7928, 0.7793, 0.6495], ["O", 0.2014, 0.1616, 0.8585], ["In", 0.4843, 0.3721, 0.6468], ["O", 0.3304, 0.4206, 0.6715], ["O", 0.7659, 0.4957, 0.7867], ["O", 0.1614, 0.319, 0.9646], ["In", 0.0037, 0.1707, 0.6455], ["O", 0.3405, 0.6817, 0.9646], ["O", 0.3216, 0.7486, 0.9124], ["In", 0.5289, 0.1642, 0.7026], ["In", 0.9809, 0.1367, 0.9376], ["O", 0.8413, 0.1769, 0.964], ["O", 0.6668, 0.3106, 0.9623], ["O", 0.339, 0.1667, 0.9649], ["O", 0.4819, 0.7829, 0.674], ["O", 0.5937, 0.7384, 0.9127], ["O", 0.3338, 0.6915, 0.6181], ["In", 0.7886, 0.7816, 0.9381], ["O", 0.1725, 0.2239, 0.9123], ["O", 0.6512, 0.3418, 0.6213], ["O", 0.9085, 0.0145, 0.729], ["O", 0.5641, 0.6903, 0.7274], ["In", 0.7762, 0.8631, 0.8192], ["O", 0.976, 0.9814, 0.9653], ["Hf", 0.2546, 0.291, 0.7053], ["O", 0.0066, 0.0023, 0.6206], ["In", 0.9059, 0.2026, 0.8165], ["In", 0.6182, 0.522, 0.8115], ["O", 0.6663, 0.8264, 0.619], ["O", 0.4989, 0.3207, 0.9139], ["O", 0.0206, 0.8376, 0.6725], ["In", 0.3468, 0.3416, 0.9409], ["O", 0.4404, 0.4149, 0.7264], ["O", 0.1291, 0.3558, 0.7289], ["In", 0.7503, 0.3303, 0.7608], ["In", 0.3361, 0.8799, 0.8785], ["In", 0.3195, 0.0412, 0.7585], ["O", 0.0122, 0.4922, 0.9672], ["O", 0.6576, 0.1353, 0.6732], ["O", 0.7384, 0.2231, 0.8342], ["O", 0.1601, 0.3391, 0.6205], ["O", 0.5818, 0.0233, 0.9122], ["O", 0.437, 0.3894, 0.7863], ["O", 0.8273, 0.0288, 0.8495], ["O", 0.8497, 0.6717, 0.6204], ["O", 0.2966, 0.0467, 0.8043], ["O", 0.9143, 0.9404, 0.9093], ["O", 0.6675, 0.363, 0.7218], ["In", 0.3262, 0.5877, 0.6535], ["O", 0.9647, 0.5242, 0.7421], ["In", 0.8014, 0.0845, 0.6997], ["In", 0.0211, 0.4713, 0.7025], ["O", 0.167, 0.8451, 0.6215], ["In", 0.9171, 0.6855, 0.7669], ["In", 0.0293, 0.175, 0.7596], ["O", 0.5483, 0.1563, 0.7736], ["In", 0.2853, 0.2517, 0.8157], ["O", 0.6615, 0.6734, 0.8445], ["Hf", 0.6455, 0.5509, 0.7126], ["In", 0.4296, 0.809, 0.7148], ["In", 0.0369, 0.9185, 0.715], ["In", 0.4785, 0.1336, 0.9366], ["O", 0.1343, 0.8424, 0.8621], ["O", 0.3942, 0.7579, 0.851], ["O", 0.9392, 0.3181, 0.7759], ["In", 0.8048, 0.3249, 0.6473], ["O", 0.8278, 0.7177, 0.7297], ["O", 0.9878, 0.4922, 0.6202], ["O", 0.1276, 0.6634, 0.8019], ["O", 0.8282, 0.6556, 0.964], ["O", 0.9495, 0.278, 0.6781], ["In", 0.7117, 0.8664, 0.7525], ["Hf", 0.502, 0.8331, 0.9371], ["In", 0.1133, 0.3018, 0.8774], ["O", 0.3678, 0.9737, 0.7193], ["O", 0.8271, 0.1689, 0.6203], ["In", 0.4253, 0.5483, 0.7616], ["O", 0.044, 0.376, 0.8445], ["O", 0.6602, 0.8383, 0.9653], ["In", 0.6013, 0.9466, 0.6454], ["O", 0.4948, 0.9867, 0.9654], ["O", 0.8073, 0.0124, 0.7862], ["O", 0.9248, 0.8004, 0.8047], ["O", 0.6245, 0.7025, 0.7858], ["O", 0.0814, 0.1711, 0.8013], ["In", 0.8552, 0.3593, 0.9363], ["In", 0.23, 0.5658, 0.8333], ["In", 0.7173, 0.1124, 0.8742], ["O", 0.1118, 0.1207, 0.6788], ["O", 0.4891, 0.0778, 0.8605], ["O", 0.4965, 0.0124, 0.6192], ["In", 0.0345, 0.6658, 0.6494]]}, "structure_after_r2scan": {"lattice_angstrom": [[9.228, 5.328, 0.0], [-9.228, 5.328, 0.0], [0.0, 0.0, 46.878]], "sites_fractional": [["Si", 0.9989, 0.4995, 0.5848], ["Si", 0.1675, 0.8351, 0.5848], ["Si", 0.0018, 0.0006, 0.5843], ["Si", 0.1665, 0.3359, 0.5854], ["Si", 0.331, 0.6698, 0.5843], ["Si", 0.3336, 0.17, 0.5848], ["Si", 0.4981, 0.506, 0.5845], ["Si", 0.6663, 0.8315, 0.5838], ["Si", 0.4984, 0.0017, 0.5851], ["Si", 0.6645, 0.336, 0.5856], ["Si", 0.8363, 0.6673, 0.585], ["Si", 0.8323, 0.1682, 0.5845], ["C", 0.1637, 0.6677, 0.5712], ["C", 0.3326, 0.0024, 0.5716], ["C", 0.1669, 0.1686, 0.5715], ["C", 0.3314, 0.5024, 0.5712], ["C", 0.5006, 0.8353, 0.5712], ["C", 0.4994, 0.337, 0.5721], ["C", 0.6686, 0.6671, 0.5712], ["C", 0.834, 0.0014, 0.5718], ["C", 0.6662, 0.1696, 0.5719], ["C", 0.8324, 0.4995, 0.5717], ["C", 0.001, 0.8347, 0.5713], ["C", 0.9992, 0.3336, 0.5715], ["Si", 0.1657, 0.6667, 0.531], ["Si", 0.3329, 0.0002, 0.5311], ["Si", 0.1667, 0.167, 0.5311], ["Si", 0.3327, 0.5002, 0.531], ["Si", 0.5002, 0.8337, 0.531], ["Si", 0.5, 0.3339, 0.5312], ["Si", 0.6671, 0.6665, 0.5309], ["Si", 0.8336, 0.0004, 0.5311], ["Si", 0.6668, 0.1675, 0.5312], ["Si", 0.8329, 0.4997, 0.5312], ["Si", 0.0002, 0.8335, 0.531], ["Si", 0.9998, 0.3334, 0.5311], ["C", 0.1667, 0.5, 0.5176], ["C", 0.3333, 0.8333, 0.5176], ["C", 0.1667, 1.0, 0.5176], ["C", 0.3333, 0.3333, 0.5176], ["C", 0.5, 0.6667, 0.5176], ["C", 0.5, 0.1667, 0.5176], ["C", 0.6667, 0.5, 0.5176], ["C", 0.8333, 0.8333, 0.5176], ["C", 0.6667, 1.0, 0.5176], ["C", 0.8333, 0.3333, 0.5176], ["C", 0.0, 0.6667, 0.5176], ["C", 0.0, 0.1667, 0.5176], ["Si", 0.1667, 0.5, 0.4772], ["Si", 0.3333, 0.8333, 0.4772], ["Si", 0.1667, 1.0, 0.4772], ["Si", 0.3333, 0.3333, 0.4772], ["Si", 0.5, 0.6667, 0.4772], ["Si", 0.5, 0.1667, 0.4772], ["Si", 0.6667, 0.5, 0.4772], ["Si", 0.8333, 0.8333, 0.4772], ["Si", 0.6667, 1.0, 0.4772], ["Si", 0.8333, 0.3333, 0.4772], ["Si", 0.0, 0.6667, 0.4772], ["Si", 0.0, 0.1667, 0.4772], ["C", 0.1667, 0.6667, 0.4637], ["C", 0.3333, 0.0, 0.4637], ["C", 0.1667, 0.1667, 0.4637], ["C", 0.3333, 0.5, 0.4637], ["C", 0.5, 0.8333, 0.4637], ["C", 0.5, 0.3333, 0.4637], ["C", 0.6667, 0.6667, 0.4637], ["C", 0.8333, 0.0, 0.4637], ["C", 0.6667, 0.1667, 0.4637], ["C", 0.8333, 0.5, 0.4637], ["C", 0.0, 0.8333, 0.4637], ["C", 0.0, 0.3333, 0.4637], ["Si", 0.1667, 0.6667, 0.4234], ["Si", 0.3333, 0.0, 0.4234], ["Si", 0.1667, 0.1667, 0.4234], ["Si", 0.3333, 0.5, 0.4234], ["Si", 0.5, 0.8333, 0.4234], ["Si", 0.5, 0.3333, 0.4234], ["Si", 0.6667, 0.6667, 0.4234], ["Si", 0.8333, 0.0, 0.4234], ["Si", 0.6667, 0.1667, 0.4234], ["Si", 0.8333, 0.5, 0.4234], ["Si", 0.0, 0.8333, 0.4234], ["Si", 0.0, 0.3333, 0.4234], ["C", 1.0, 0.5, 0.4101], ["C", 0.1667, 0.8333, 0.4101], ["C", 0.0, 0.0, 0.4101], ["C", 0.1667, 0.3333, 0.4101], ["C", 0.3333, 0.6667, 0.4101], ["C", 0.3333, 0.1667, 0.4101], ["C", 0.5, 0.5, 0.4101], ["C", 0.6667, 0.8333, 0.4101], ["C", 0.5, 1.0, 0.4101], ["C", 0.6667, 0.3333, 0.4101], ["C", 0.8333, 0.6667, 0.4101], ["C", 0.8333, 0.1667, 0.4101], ["Si", 1.0, 0.5, 0.3697], ["Si", 0.1667, 0.8333, 0.3697], ["Si", 0.0, 0.0, 0.3697], ["Si", 0.1667, 0.3333, 0.3697], ["Si", 0.3333, 0.6667, 0.3697], ["Si", 0.3333, 0.1667, 0.3697], ["Si", 0.5, 0.5, 0.3697], ["Si", 0.6667, 0.8333, 0.3697], ["Si", 0.5, 1.0, 0.3697], ["Si", 0.6667, 0.3333, 0.3697], ["Si", 0.8333, 0.6667, 0.3697], ["Si", 0.8333, 0.1667, 0.3697], ["C", 0.1667, 0.6667, 0.3563], ["C", 0.3333, 0.0, 0.3563], ["C", 0.1667, 0.1667, 0.3563], ["C", 0.3333, 0.5, 0.3563], ["C", 0.5, 0.8333, 0.3563], ["C", 0.5, 0.3333, 0.3563], ["C", 0.6667, 0.6667, 0.3563], ["C", 0.8333, 0.0, 0.3563], ["C", 0.6667, 0.1667, 0.3563], ["C", 0.8333, 0.5, 0.3563], ["C", 0.0, 0.8333, 0.3563], ["C", 0.0, 0.3333, 0.3563], ["H", 0.1667, 0.6667, 0.3335], ["H", 0.3333, 0.0, 0.3335], ["H", 0.1667, 0.1667, 0.3335], ["H", 0.3333, 0.5, 0.3335], ["H", 0.5, 0.8333, 0.3335], ["H", 0.5, 0.3333, 0.3335], ["H", 0.6667, 0.6667, 0.3335], ["H", 0.8333, 0.0, 0.3335], ["H", 0.6667, 0.1667, 0.3335], ["H", 0.8333, 0.5, 0.3335], ["H", 0.0, 0.8333, 0.3335], ["H", 0.0, 0.3333, 0.3335], ["Si", 0.0032, 0.4977, 0.0019], ["Si", 0.1661, 0.8313, 0.9988], ["Si", 0.9969, 0.9939, 0.0001], ["Si", 0.1656, 0.3299, 0.9996], ["Si", 0.3337, 0.6657, 0.9999], ["Si", 0.3337, 0.1641, 0.0001], ["Si", 0.5013, 0.5013, 0.9989], ["Si", 0.6671, 0.8332, 0.001], ["Si", 0.4991, 0.996, 0.0007], ["Si", 0.6673, 0.3289, 0.9982], ["Si", 0.8338, 0.6626, 0.999], ["Si", 0.8347, 0.1665, 0.9995], ["C", 0.1684, 0.6667, 0.0136], ["C", 0.3333, 0.998, 0.013], ["C", 0.1659, 0.163, 0.0128], ["C", 0.3327, 0.498, 0.0127], ["C", 0.5, 0.8311, 0.0138], ["C", 0.502, 0.333, 0.0122], ["C", 0.6681, 0.6662, 0.0129], ["C", 0.8333, 0.0, 0.0134], ["C", 0.6666, 0.164, 0.0128], ["C", 0.8326, 0.4958, 0.0126], ["C", 0.9995, 0.8297, 0.0131], ["C", 0.0005, 0.3298, 0.0139], ["Si", 0.1672, 0.667, 0.0537], ["Si", 0.333, 0.9995, 0.0535], ["Si", 0.1664, 0.1658, 0.0534], ["Si", 0.3329, 0.4995, 0.0533], ["Si", 0.4998, 0.8328, 0.0539], ["Si", 0.5008, 0.3335, 0.0531], ["Si", 0.6669, 0.6665, 0.0534], ["Si", 0.8333, 0.0003, 0.0537], ["Si", 0.6668, 0.1664, 0.0534], ["Si", 0.8325, 0.4991, 0.0533], ["Si", 0.9999, 0.8325, 0.0534], ["Si", 0.0001, 0.3322, 0.0539], ["C", 0.1667, 0.5, 0.067], ["C", 0.3333, 0.8333, 0.067], ["C", 0.1667, 1.0, 0.067], ["C", 0.3333, 0.3333, 0.067], ["C", 0.5, 0.6667, 0.067], ["C", 0.5, 0.1667, 0.067], ["C", 0.6667, 0.5, 0.067], ["C", 0.8333, 0.8333, 0.067], ["C", 0.6667, 1.0, 0.067], ["C", 0.8333, 0.3333, 0.067], ["C", 0.0, 0.6667, 0.067], ["C", 0.0, 0.1667, 0.067], ["Si", 0.1667, 0.5, 0.1074], ["Si", 0.3333, 0.8333, 0.1074], ["Si", 0.1667, 1.0, 0.1074], ["Si", 0.3333, 0.3333, 0.1074], ["Si", 0.5, 0.6667, 0.1074], ["Si", 0.5, 0.1667, 0.1074], ["Si", 0.6667, 0.5, 0.1074], ["Si", 0.8333, 0.8333, 0.1074], ["Si", 0.6667, 1.0, 0.1074], ["Si", 0.8333, 0.3333, 0.1074], ["Si", 0.0, 0.6667, 0.1074], ["Si", 0.0, 0.1667, 0.1074], ["C", 0.1667, 0.6667, 0.1209], ["C", 0.3333, 0.0, 0.1209], ["C", 0.1667, 0.1667, 0.1209], ["C", 0.3333, 0.5, 0.1209], ["C", 0.5, 0.8333, 0.1209], ["C", 0.5, 0.3333, 0.1209], ["C", 0.6667, 0.6667, 0.1209], ["C", 0.8333, 0.0, 0.1209], ["C", 0.6667, 0.1667, 0.1209], ["C", 0.8333, 0.5, 0.1209], ["C", 0.0, 0.8333, 0.1209], ["C", 0.0, 0.3333, 0.1209], ["Si", 0.1667, 0.6667, 0.1611], ["Si", 0.3333, 0.0, 0.1611], ["Si", 0.1667, 0.1667, 0.1611], ["Si", 0.3333, 0.5, 0.1611], ["Si", 0.5, 0.8333, 0.1611], ["Si", 0.5, 0.3333, 0.1611], ["Si", 0.6667, 0.6667, 0.1611], ["Si", 0.8333, 0.0, 0.1611], ["Si", 0.6667, 0.1667, 0.1611], ["Si", 0.8333, 0.5, 0.1611], ["Si", 0.0, 0.8333, 0.1611], ["Si", 0.0, 0.3333, 0.1611], ["C", 1.0, 0.5, 0.1744], ["C", 0.1667, 0.8333, 0.1744], ["C", 0.0, 0.0, 0.1744], ["C", 0.1667, 0.3333, 0.1744], ["C", 0.3333, 0.6667, 0.1744], ["C", 0.3333, 0.1667, 0.1744], ["C", 0.5, 0.5, 0.1744], ["C", 0.6667, 0.8333, 0.1744], ["C", 0.5, 1.0, 0.1744], ["C", 0.6667, 0.3333, 0.1744], ["C", 0.8333, 0.6667, 0.1744], ["C", 0.8333, 0.1667, 0.1744], ["Si", 1.0, 0.5, 0.2148], ["Si", 0.1667, 0.8333, 0.2148], ["Si", 0.0, 0.0, 0.2148], ["Si", 0.1667, 0.3333, 0.2148], ["Si", 0.3333, 0.6667, 0.2148], ["Si", 0.3333, 0.1667, 0.2148], ["Si", 0.5, 0.5, 0.2148], ["Si", 0.6667, 0.8333, 0.2148], ["Si", 0.5, 1.0, 0.2148], ["Si", 0.6667, 0.3333, 0.2148], ["Si", 0.8333, 0.6667, 0.2148], ["Si", 0.8333, 0.1667, 0.2148], ["C", 0.1667, 0.6667, 0.2283], ["C", 0.3333, 0.0, 0.2283], ["C", 0.1667, 0.1667, 0.2283], ["C", 0.3333, 0.5, 0.2283], ["C", 0.5, 0.8333, 0.2283], ["C", 0.5, 0.3333, 0.2283], ["C", 0.6667, 0.6667, 0.2283], ["C", 0.8333, 0.0, 0.2283], ["C", 0.6667, 0.1667, 0.2283], ["C", 0.8333, 0.5, 0.2283], ["C", 0.0, 0.8333, 0.2283], ["C", 0.0, 0.3333, 0.2283], ["H", 0.1667, 0.6667, 0.2511], ["H", 0.3333, 0.0, 0.2511], ["H", 0.1667, 0.1667, 0.2511], ["H", 0.3333, 0.5, 0.2511], ["H", 0.5, 0.8333, 0.2511], ["H", 0.5, 0.3333, 0.2511], ["H", 0.6667, 0.6667, 0.2511], ["H", 0.8333, 0.0, 0.2511], ["H", 0.6667, 0.1667, 0.2511], ["H", 0.8333, 0.5, 0.2511], ["H", 0.0, 0.8333, 0.2511], ["H", 0.0, 0.3333, 0.2511], ["O", 0.8215, 0.9705, 0.6645], ["In", 0.5443, 0.1501, 0.8174], ["In", 0.1411, 0.6638, 0.9393], ["O", 0.3373, 0.1786, 0.6204], ["O", 0.6409, 0.9898, 0.7271], ["O", 0.3273, 0.4673, 0.8651], ["O", 0.504, 0.3149, 0.8356], ["O", 0.2589, 0.4903, 0.7928], ["O", 0.9791, 0.5314, 0.9118], ["O", 0.6612, 0.5787, 0.6717], ["O", 0.1188, 0.8446, 0.7514], ["In", 0.1279, 0.8461, 0.8202], ["O", 0.3113, 0.0265, 0.9054], ["In", 0.1084, 0.9843, 0.8906], ["O", 0.9103, 0.2251, 0.9034], ["O", 0.3108, 0.6624, 0.746], ["O", 0.5026, 0.5107, 0.9642], ["O", 0.4933, 0.5187, 0.6194], ["O", 0.2144, 0.6363, 0.6792], ["In", 0.5123, 0.66, 0.874], ["In", 0.1901, 0.0123, 0.6466], ["O", 0.9046, 0.5037, 0.6761], ["O", 0.1694, 0.8324, 0.9642], ["O", 0.4187, 0.2223, 0.6803], ["Hf", 0.1362, 0.5482, 0.7701], ["In", 0.4221, 0.2216, 0.8758], ["O", 0.2145, 0.1248, 0.7361], ["In", 0.7987, 0.777, 0.6484], ["O", 0.2079, 0.157, 0.8581], ["In", 0.4961, 0.3682, 0.6457], ["O", 0.3428, 0.4215, 0.671], ["O", 0.7728, 0.493, 0.7864], ["O", 0.1631, 0.3191, 0.9642], ["In", 0.014, 0.1714, 0.6451], ["O", 0.3416, 0.6811, 0.9647], ["O", 0.3257, 0.7421, 0.912], ["In", 0.5432, 0.1592, 0.7035], ["In", 0.9861, 0.1374, 0.9383], ["O", 0.8425, 0.1763, 0.9638], ["O", 0.6679, 0.3108, 0.9624], ["O", 0.3395, 0.1662, 0.9648], ["O", 0.5097, 0.7922, 0.6721], ["O", 0.6006, 0.7386, 0.9131], ["O", 0.3188, 0.6807, 0.6183], ["In", 0.7947, 0.7826, 0.9394], ["O", 0.1766, 0.2175, 0.9124], ["O", 0.6582, 0.3402, 0.6215], ["O", 0.9181, 0.0136, 0.7299], ["O", 0.5706, 0.6907, 0.7267], ["In", 0.7733, 0.8532, 0.8194], ["O", 0.9764, 0.9789, 0.9654], ["Hf", 0.2782, 0.2874, 0.7034], ["O", 0.0083, 0.9986, 0.6201], ["In", 0.9101, 0.1927, 0.8154], ["In", 0.6193, 0.5131, 0.811], ["O", 0.6677, 0.8236, 0.6189], ["O", 0.503, 0.32, 0.9137], ["O", 0.0361, 0.8322, 0.6726], ["In", 0.3505, 0.3422, 0.9412], ["O", 0.4544, 0.4164, 0.7271], ["O", 0.1525, 0.3592, 0.7274], ["In", 0.7636, 0.3293, 0.7604], ["In", 0.3464, 0.8785, 0.879], ["In", 0.327, 0.0318, 0.7581], ["O", 0.0145, 0.4929, 0.9674], ["O", 0.6732, 0.1414, 0.6729], ["O", 0.7474, 0.219, 0.8342], ["O", 0.1653, 0.3366, 0.6201], ["O", 0.5833, 0.0181, 0.911], ["O", 0.4348, 0.3823, 0.7863], ["O", 0.8327, 0.0217, 0.8494], ["O", 0.8512, 0.6678, 0.6199], ["O", 0.3028, 0.0386, 0.8038], ["O", 0.9199, 0.9369, 0.9094], ["O", 0.68, 0.3628, 0.722], ["In", 0.3633, 0.5962, 0.6513], ["O", 0.9777, 0.5227, 0.742], ["In", 0.813, 0.0827, 0.6993], ["In", 0.0489, 0.4715, 0.7027], ["O", 0.1699, 0.8397, 0.6206], ["In", 0.9217, 0.6858, 0.7671], ["In", 0.0541, 0.186, 0.7574], ["O", 0.5571, 0.155, 0.7731], ["In", 0.2865, 0.2372, 0.8153], ["O", 0.6564, 0.6632, 0.8438], ["Hf", 0.6572, 0.5491, 0.7124], ["In", 0.4313, 0.7986, 0.7118], ["In", 0.0469, 0.9158, 0.7144], ["In", 0.4825, 0.135, 0.9377], ["O", 0.1419, 0.8422, 0.8632], ["O", 0.403, 0.7543, 0.8509], ["O", 0.9505, 0.3152, 0.775], ["In", 0.8185, 0.3322, 0.6473], ["O", 0.8366, 0.7181, 0.7294], ["O", 0.9928, 0.492, 0.6201], ["O", 0.1359, 0.6651, 0.8033], ["O", 0.8311, 0.6517, 0.9642], ["O", 0.9631, 0.2758, 0.6785], ["In", 0.7157, 0.8676, 0.7522], ["Hf", 0.505, 0.8308, 0.9379], ["In", 0.1161, 0.2957, 0.8777], ["O", 0.3749, 0.9674, 0.7185], ["O", 0.8298, 0.1664, 0.6206], ["In", 0.431, 0.5448, 0.7608], ["O", 0.0541, 0.3655, 0.8427], ["O", 0.6627, 0.838, 0.9654], ["In", 0.6233, 0.9622, 0.6438], ["O", 0.4979, 0.9855, 0.9651], ["O", 0.7913, 0.0007, 0.7879], ["O", 0.9306, 0.8004, 0.8049], ["O", 0.6316, 0.6928, 0.7844], ["O", 0.0839, 0.1594, 0.7992], ["In", 0.8578, 0.359, 0.9376], ["In", 0.2389, 0.5605, 0.8339], ["In", 0.7261, 0.1084, 0.8744], ["O", 0.1277, 0.1176, 0.6777], ["O", 0.4937, 0.0734, 0.8595], ["O", 0.4954, 0.0065, 0.6194], ["In", 0.0656, 0.6661, 0.6499]]}, "definitions": "The barrier for holes is the channel's valence edge less the insulator's, and that for electrons is the insulator's conduction edge less the channel's. By our own rule, the glass's valence edge passes over one filled level for every 20 anions, which in oxides usually puts it 0.2 to 0.7 eV under the highest, and with nitrogen can put it further. Its conduction edge passes over up to as many empty levels that are spread over fewer than ten atoms.", "run_times": ["r²SCAN and HSE06 on the channel's crystal (8 atoms): 8 s on 16 vCPUs (Intel Xeon).", "melt, quench and vibrations of the glass with PET-MAD, 6 runs (115 atoms): 1,716 to 1,802 s each on 4 vCPUs (AMD EPYC).", "r²SCAN relaxation of the glass in the DFT code, 6 runs (115 atoms): 236 to 539 s each on 16 vCPUs (AMD EPYC, Intel Xeon).", "levels of the glass in the DFT code, once with HSE06 and twice with dielectric-dependent PBE0, 6 runs (115 atoms): 492 to 1,246 s each on 16 vCPUs (AMD EPYC, Intel Xeon).", "melt and quench of the insulator on the channel with PET-MAD, 10 runs (287 atoms): 749 to 1,466 s each on 16 vCPUs (AMD EPYC, Intel Xeon).", "r²SCAN relaxation of the stack in the DFT code, 10 runs (383 atoms): 252 to 558 s each on 16 vCPUs (AMD EPYC, Intel Xeon)."]}